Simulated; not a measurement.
{"formula": "Mg3ZnO4", "space_group": "Pm-3m", "property": "surface energy and band edges", "of": {"face": "(3 1 0)", "terminations": ["half a plane of Mg2O2, with MgZnO2 at 0.67 Å beneath it as cut", "half a plane of Mg2O2, with MgZnO2 at 0.67 Å beneath it as cut"]}, "method": {"name": "r²SCAN on a slab, with HSE06 for the band edges that are marked so", "program": "dft", "known_error": "In our tests on ten faces, ionisation energies were on average 0.4 eV off in HSE06 and 0.8 in r²SCAN, and up to 1.1 and 1.7 too low (MgO), and seven faces' affinities 0.3 and 0.4 eV off on average, and up to 0.9 and 1.2; the surface energy is untested."}, "notes": ["The band edges are the crystal's own, and leave out the face's states in the gap, which either side may hold.", "The cut leaves half of one plane on each side, and a face that ends in a whole plane can have very different values.", "The cut breaks 21.3 Mg–O (2.11 Å) and 7.1 Zn–O (2.11 Å) bonds per nm², for the two new faces together.", "The slab's two sides end in the same planes, but their atoms may lie differently, so its energy and stress are their means, and any pair of numbers has one for each.", "The slab is bare and stoichiometric. A learned potential (PET-OMat) chose its cut and starting positions, from which r²SCAN relaxed it, with its middle held. A reconstruction may have been missed.", "The remaining notes are on the crystal's structure and ground state.", "The gap in r²SCAN is typically 20 to 30% too narrow, by our tests."], "values": {"mean_surface_energy_J_per_m2": 1.47, "ionisation_energy_eV": [4.55, 4.67], "electron_affinity_eV": [1.5, 1.62], "ionisation_energy_hse06_eV": [5.32, 5.43], "electron_affinity_hse06_eV": [1.11, 1.22], "filled_surface_states_above_valence_top_eV": 0.17, "empty_surface_states_below_conduction_bottom_eV": 0.84, "mean_tensile_surface_stress_averaged_over_directions_N_per_m": 2.2, "outer_atoms_move_out_from_slab_middle_A": [{"Mg": -0.05, "O": 0.04}, {"Mg": -0.03, "O": 0.09}]}, "structure": {"cell": {"a": 4.223}, "sites": [["Mg", "3c", 0, 0.5, 0.5], ["Zn", "1a", 0, 0, 0], ["O", "1b", 0.5, 0.5, 0.5], ["O", "3d", 0.5, 0, 0]], "relaxed_in": "r²SCAN", "starting_structure": "a calculated one from the Materials Project", "slab": {"atoms": 96, "thickness_A": 16.0, "surface_cell": {"a": 4.22, "b": 13.35, "gamma": 90.0}}}, "ground_state": {"method": "r²SCAN", "program": "dft", "energy_above_hull_meV_per_atom": 22, "magnetic_order": "none"}, "notes_on_the_results": {"notes": ["Another cut of this face gives 1.47 J/m², as the mean of its two sides."]}, "run_times": {"this_property": ["The learned potential PET-OMat, first guess at the structure, which DFT may not use (8 atoms): 7 s on 4 vCPUs (Intel Xeon).", "The learned potential PET-OMat, screening and relaxations of candidate slabs, 2 runs (at most 128 atoms): 39 s (1 face) and 96 s (7 faces) on 16 vCPUs (AMD EPYC).", "r²SCAN single point, 12 runs: from 3 s (8 atoms, 150 k-points) to 4.0 min (96 atoms, 10 k-points, cell with vacuum) on 4 vCPUs, summing to 10 min.", "r²SCAN single point, 2 runs (96 atoms, 10 k-points, cell with vacuum): 46 to 53 s each on 16 vCPUs (AMD EPYC).", "r²SCAN relaxation in a fixed cell, 4 runs (cell with vacuum): from 24 s (24 atoms, 16 k-points, 5 steps) to 63 s (64 atoms, 8 k-points, 4 steps) on 4 vCPUs, summing to 3.0 min.", "r²SCAN relaxation in a fixed cell, 2 runs (96 atoms, 8 k-points, cell with vacuum, 5 steps): 58 s each on 16 vCPUs (AMD EPYC).", "r²SCAN single point with band energies, 2 runs: 3 s (8 atoms, 5×5×5 k-mesh, bands at 1 k-point) and 34 s (40 atoms, 25 k-points, bands at 23 k-points, cell with vacuum) on 4 vCPUs (AMD EPYC 9R45).", "r²SCAN single point with band energies, 2 runs (96 atoms, 10 k-points, bands at 21 k-points, cell with vacuum): 1.9 to 2.0 min each on 16 vCPUs (AMD EPYC).", "HSE06 single point with band energies (8 atoms, 5×5×5 k-mesh, bands at 1 k-point): 12 s on 16 vCPUs (Intel Xeon).", "HSE06 single point, 3 runs (cell with vacuum): from 37 s (24 atoms, 9 k-points) to 7.4 min (64 atoms, 3 k-points) on 16 vCPUs (AMD EPYC), summing to 14 min.", "Together these used 7.4 vCPU-hours.", "These runs were for 3 cuts of its faces together."]}}